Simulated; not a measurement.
{"formula": "AgBiSCl2", "space_group": "Cmcm", "property": "effective masses", "method": {"name": "r²SCAN without spin–orbit coupling or phonons, as the bare bands' conductivity masses, averaged over each edge's carriers at 300 K", "program": "The DFT code and BoltzTraP2 26.3.1", "known_error": "Without spin–orbit coupling, masses in compounds of Tl, Pb, Bi, Po or At can be far off, and in our tests on two lead chalcogenides were about four times the measured ones or more."}, "notes": ["A carrier's mass is the harmonic mean over directions.", "The distance to the next band is the least at one k-point, among the states within 0.1 eV of the edge.", "Spin–orbit coupling on its heavy atoms can change the masses markedly.", "Coordinates of k are in the reciprocal axes of the conventional cell.", "The remaining notes are on the crystal's structure and ground state.", "r²SCAN puts Cu's and Ag's filled d levels too high, so such a compound's gap is typically 1 to 2 eV too narrow, and can close.", "With spin–orbit coupling a gap in r²SCAN is usually too narrow, so it needn't be nearer the real one than the gap without."], "structure": {"cell": {"a": 4.022, "b": 13.846, "c": 8.741}, "sites": [["Ag", "4a", 0, 0, 0], ["Bi", "4c", 0, 0.2911, 0.25], ["S", "4c", 0, 0.9186, 0.25], ["Cl", "8f", 0, 0.3427, 0.5614]], "relaxed_in": "r²SCAN", "starting_structure": "a measured one from the Crystallography Open Database"}, "values": {"electron_mass_mₑ": 0.39, "electron_masses_by_direction_mₑ": {"along a": 0.2, "along c": 0.41, "along b": 3.5}, "electron_density_of_states_mass_mₑ": 0.66, "effective_density_of_conduction_states_at_300_K_per_cm3": 1.3e+19, "conduction_bottom_at": "zone-boundary point k = (0, 1, 0)", "distance_to_the_next_conduction_band_eV": 0.72, "hole_mass_mₑ": 1.1, "hole_masses_by_direction_mₑ": {"along b": 0.77, "along c": 0.94, "along a": 3.4}, "hole_density_of_states_mass_mₑ": 1.4, "effective_density_of_valence_states_at_300_K_per_cm3": 4.2e+19, "valence_top_at": "zone-boundary point k = (0, 1, 0)", "distance_to_the_next_valence_band_eV": 0.39}, "ground_state": {"method": "r²SCAN", "program": "dft", "energy_above_hull_meV_per_atom": 0, "magnetic_order": "none"}, "run_times": {"this_property": ["r²SCAN single point with band energies (10 atoms, 40 k-points, bands at 52 k-points): 15 s on 4 vCPUs (AMD EPYC).", "r²SCAN single point with band energies, 5 runs (10 atoms, 40 k-points): from 8 s (bands at 92 k-points) to 14 s (bands at 320 k-points) on 16 vCPUs (AMD EPYC), summing to 53 s.", "BoltzTraP2, band interpolation and Boltzmann transport (10 atoms, 3 bands, 578 irreducible k-points): 26 s on 4 vCPUs (AMD EPYC).", "Together these used 17 vCPU-minutes."]}}